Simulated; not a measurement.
{"series": "Guests making the same hops into vacancies of amorphous Hf₄₁Si₁₁N₄₈, in which only the guest changes", "guest": "Cu", "host": "amorphous Hf₄₁Si₁₁N₄₈", "what": "One Cu atom on a site of Hf, hopping into a vacancy of that site's element beside it. A real glass needn't diffuse by vacancies, which can close up, above all when it's warm.", "method": "Plane-wave PAW DFT in our DFT code, in neutral cells at the host's own lattice, with a Gaussian smearing of 0.1 eV and no vibrational terms. r²SCAN relaxed the atoms to about 0.025 eV/Å, and ran climbing-image elastic bands to 0.06, at the one k-point (¼, ¼, ¼) and without the program's default test that a top has only one unstable direction. Its energies are single points with a search for lower electronic states, on a shifted 2×2×2 mesh, with a smooth cutoff centred on 510 eV, and are extrapolated to no smearing. PBEsol and RPBE have the same structures, scaled to the host's volume in that functional, with no relaxation or search of their own, so a very low barrier can come out negative. They start from r²SCAN's state, or for a foreign guest from V to Ni afresh, with a moment on it.", "search": "The learned potential PET-MAD-S 1.6 tried 24 random vacancies, each with up to three of its nearest like atoms. 21 stayed open at both ends of a hop with a barrier, and each took its easiest such hop. r²SCAN ran 12 of them for the host's own atom, and these are among those that it confirmed. So they aren't a fair sample of all its sites, and probably favour that atom over a guest. A guest starts from that atom's band. The potential also relaxed three bowed paths for it, and r²SCAN ran the lowest that went another way, if that was about as low. Other neighbours' hops, and the vacancy's way back round the guest, weren't tried.", "definitions": "The substitution energy is that of exchanging a host atom for the guest, with both elements as reservoirs. It and the binding count from any lower state to which the host relaxed once its atom was put back (host_settled_by_eV). A vacancy's formation energy is against its own element too. The binding is positive where the guest makes the vacancy cheaper to form. The barrier is the path's top over its start. The activation over the host's own atom is the guest's barrier, less that atom's on the same hop and less the binding. An element's reference is its crystal, relaxed in each functional: face-centred cubic Cu; hexagonal close-packed Hf. A rate is (kT/h) exp(−barrier/kT), with that prefactor assumed, for a guest that is already at the start. It ignores the hop back, and so is no rate of diffusion. Neighbours lie within 0.45 Å of the sum of the two covalent radii. Charges and volumes are Bader's, and are null where the program warned of unstable basins at or beside the guest, and for Be, whose charges proved erratic. Moments are Hirshfeld's, and in a host that is otherwise no magnet a small one on the cell alone may be an artefact. atoms_near lists those within 3.6 Å of the guest, by their x, y and z from it in Å. band is at the one k-point, and gives each image's distance of the guest from its start in Å, and its energy in eV. Of the other bands, an unfinished one was usually stopped as too high, so its top is no saddle, and one to no well ends under 0.05 eV below its top. band's_warnings are the program's own codes. estimated_change_at_a_relaxed_volume_eV comes from the pressures and the bulk modulus, and isn't included in any value.", "lab_check": "This sort of host hasn't been checked. In metallic glasses, changes between guests in the main method's mean activation over the host's own atom missed those in measured activation energies of diffusion by 105% of their size.", "known_errors": "Sites differ, and one guest's barriers in one host scatter by a median 60% of their mean. A missed path leaves a barrier too high. Twice as many bowed paths from another seed moved 48 barriers by a mean of 0.000 eV (0.0% of their mean size). Going from the one k-point to the mesh moved 1309 barriers of voids and vacancies by a mean of 0.05 eV (5% of their mean size), and a 3×3×3 mesh then moved 16 voids' barriers by a mean of 0.02 eV (1% of their mean size). VASP's r²SCAN, on the same structures, differed from 23 barriers by a mean of 0.005 eV (0.5% of their mean size). The test of a top's order left 13 voids' barriers unchanged, 12 of them in metallic glasses. Three more, in trial cells of nitrides, gave no comparison, as the repeat found a lower start. No larger cell was tried.", "the_host": {"cells": "3 periodic cells with no surface, chosen from four or five for a low energy and no strong Bragg peak, though so small a cell can be partly ordered or demixed. Learned potentials quenched them from the melt (NEP89, under 1 GPa, at about 600 K/ps; PET-MAD-S 1.6 at about 300 K/ps), with springs to keep hot anions from pairing. The learned PET-MAD-S 1.6 annealed each briefly and kept whichever of 430 or more local disturbances, swaps of unlike atoms among them, lowered it, and r²SCAN relaxed it to about zero stress. Such a glass can still settle further, and a deposited film can be more porous, less pure or crystalline.", "atoms_in_a_cell": {"Hf": 46, "N": 54, "Si": 12}, "in_r²SCAN_without_spin": {"density_g_cm3": 9.89, "one_cell's_rough_bulk_modulus_GPa": 170, "states_at_the_Fermi_level_per_eV_and_atom": 0.15, "mean_Bader_charges_e": {"Hf": 2.19, "N": -1.85, "Si": -0.09}}}, "over_the_hops": {"on_Hf_sites": {"substitution_energy_eV": {"count": 4, "mean": {"r²SCAN": 3.02, "PBEsol": 3.2, "RPBE": 2.7}, "r²SCAN's_range": [2.34, 3.73], "r²SCAN's_standard_error": 0.29, "methods'_agreement_beyond_0.05_eV": {"on_each_member's_sign": {"agree": 4, "disagree": 0}, "on_each_pair's_order": {"agree": 6, "disagree": 0}}}, "binding_to_the_vacancy_eV": {"count": 2, "mean": {"r²SCAN": -0.46, "PBEsol": -0.52, "RPBE": -0.33}, "r²SCAN's_range": [-1.14, 0.22], "r²SCAN's_standard_error": 0.68, "methods'_agreement_beyond_0.05_eV": {"on_each_member's_sign": {"agree": 2, "disagree": 0}, "on_each_pair's_order": {"agree": 1, "disagree": 0}}}, "barrier_eV": {"count": 3, "mean": {"r²SCAN": 0.34, "PBEsol": 0.33, "RPBE": 0.37}, "r²SCAN's_range": [0.08, 0.5], "r²SCAN's_standard_error": 0.13, "methods'_agreement_beyond_0.05_eV": {"on_each_member's_sign": {"agree": 3, "disagree": 0}, "on_each_pair's_order": {"agree": 2, "disagree": 0, "too_close_to_tell": 1}}}, "activation_over_the_host's_own_atom_eV": {"count": 2, "mean": {"r²SCAN": -0.88, "PBEsol": -0.8, "RPBE": -0.87}, "r²SCAN's_range": [-1.14, -0.62], "r²SCAN's_standard_error": 0.26, "methods'_agreement_beyond_0.05_eV": {"on_each_member's_sign": {"agree": 2, "disagree": 0}, "on_each_pair's_order": {"agree": 1, "disagree": 0}}}}}, "hops": [{"hop": 1, "cell": 1, "between_sites_of": "Hf", "no_binding": "The guest's places with and without the vacancy are 1.7 Å apart, so the difference between two sites might count as binding.", "doubts": ["At the start, the guest lies over 1 Å from its place in the hop of the host's own atom."], "barrier_eV": {"r²SCAN": 0.5, "PBEsol": 0.46, "RPBE": 0.61}, "end_over_start_eV": {"r²SCAN": 0.18, "PBEsol": 0.07, "RPBE": 0.26}, "substitution_energy_eV": {"r²SCAN": 3.1, "PBEsol": 3.27, "RPBE": 2.82}, "barrier_of_the_host's_own_atom_eV": {"r²SCAN": 1.19, "PBEsol": 1.19, "RPBE": 1.15}, "vacancy's_formation_energy_with_no_guest_eV": {"r²SCAN": 2.81, "PBEsol": 3.36, "RPBE": 2.31}, "log10_of_the_hop's_rate_per_s": {"100 °C": {"r²SCAN": 6.1, "PBEsol": 6.7, "RPBE": 4.7, "spread": 2.0}, "400 °C": {"r²SCAN": 9.4, "PBEsol": 9.7, "RPBE": 8.6, "spread": 1.1}}, "in_r²SCAN": {"with_no_vacancy": {"distance_from_the_site_Å": 0.8, "neighbours": {"Hf": {"count": 7, "shortest_Å": 2.72, "mean_Å": 3.16}, "N": {"count": 2, "shortest_Å": 2.03, "mean_Å": 2.05}, "Si": {"count": 1, "shortest_Å": 2.26, "mean_Å": 2.26}}, "charge_e": 0.24, "volume_Å³": 12.7, "moment_μB": 0.0}, "at_the_start": {"neighbours": {"Hf": {"count": 2, "shortest_Å": 2.81, "mean_Å": 2.85}, "N": {"count": 2, "shortest_Å": 2.0, "mean_Å": 2.0}, "Si": {"count": 2, "shortest_Å": 2.28, "mean_Å": 2.53}}, "charge_e": 0.34, "volume_Å³": 14.7, "moment_μB": 0.0, "atoms_near": "N 1.57 -1.23 -0.17; N -0.28 1.45 -1.36; Si -2.03 -0.68 0.77; Si 0.92 -2.45 0.91; Hf -1.56 0.03 -2.33; Hf 0.78 -2.04 -1.88; Si -0.41 2.99 -0.64; N 1.26 -0.36 2.97; N 0.43 -0.45 -3.31; N -0.87 2.08 2.54; N 0.14 -3.50 -0.31; N 0.82 3.44 0.48; Hf -2.06 -2.83 -0.76"}, "at_the_top": {"neighbours": {"Hf": {"count": 5, "shortest_Å": 2.92, "mean_Å": 3.16}, "N": {"count": 3, "shortest_Å": 2.04, "mean_Å": 2.18}}, "charge_e": 0.69, "volume_Å³": 13.4, "moment_μB": 0.0, "atoms_near": "N -0.43 -1.94 0.42; N 1.45 -0.08 1.43; N -2.26 0.73 -0.70; N 1.36 -0.48 -2.03; N 0.28 2.13 -1.41; Hf 1.60 -2.16 1.15; Hf -1.25 0.98 -2.51; Hf 0.54 3.14 0.31; N -1.25 2.76 1.15; Hf -1.29 -2.72 -1.23; N -1.67 -1.14 -2.65; Si -2.47 2.26 0.02; Hf 3.01 1.16 1.25"}, "moving_most_across_the_top": "the guest", "at_the_end": {"neighbours": {"Hf": {"count": 6, "shortest_Å": 2.83, "mean_Å": 3.04}, "N": {"count": 3, "shortest_Å": 1.94, "mean_Å": 2.01}}, "charge_e": 0.54, "volume_Å³": 14.0, "moment_μB": 0.0}, "jump_Å": 3.34, "neighbours_left_behind": 6, "other_atoms_that_moved_over_1_Å": [], "band": [[0.0, 0.0], [0.6, 0.1], [1.2, 0.23], [1.7, 0.37], [2.3, 0.5], [2.9, 0.3], [3.3, 0.18]], "other_bands'_tops_eV": ["0.50"], "moved_with_spin": false, "rise_in_the_cell's_pressure_from_start_to_top_GPa": -0.42, "estimated_change_at_a_relaxed_volume_eV": {"barrier": 0.02}}}, {"hop": 2, "cell": 1, "between_sites_of": "Hf", "left_the_site": "With no vacancy beside it, the guest slid 1.1 Å off the site.", "doubts": ["Some of these results are doubtful; see the notes after them."], "barrier_eV": {"r²SCAN": 0.43, "PBEsol": 0.45, "RPBE": 0.43}, "end_over_start_eV": {"r²SCAN": -0.49, "PBEsol": -0.57, "RPBE": -0.46}, "substitution_energy_eV": {"r²SCAN": 2.34, "PBEsol": 2.74, "RPBE": 2.16}, "binding_to_the_vacancy_eV": {"r²SCAN": 0.22, "PBEsol": 0.2, "RPBE": 0.27}, "activation_over_the_host's_own_atom_eV": {"r²SCAN": -1.14, "PBEsol": -1.1, "RPBE": -1.2}, "barrier_of_the_host's_own_atom_eV": {"r²SCAN": 1.35, "PBEsol": 1.35, "RPBE": 1.36}, "vacancy's_formation_energy_with_no_guest_eV": {"r²SCAN": 2.23, "PBEsol": 2.63, "RPBE": 1.91}, "log10_of_the_hop's_rate_per_s": {"100 °C": {"r²SCAN": 7.1, "PBEsol": 6.8, "RPBE": 7.1, "spread": 0.3}, "400 °C": {"r²SCAN": 9.9, "PBEsol": 9.8, "RPBE": 9.9, "spread": 0.1}}, "in_r²SCAN": {"with_no_vacancy": {"distance_from_the_site_Å": 1.1, "neighbours": {"Hf": {"count": 5, "shortest_Å": 2.83, "mean_Å": 2.99}, "N": {"count": 1, "shortest_Å": 2.01, "mean_Å": 2.01}, "Si": {"count": 2, "shortest_Å": 2.4, "mean_Å": 2.62}}, "charge_e": -0.16, "volume_Å³": 16.9, "moment_μB": 0.0}, "at_the_start": {"neighbours": {"Hf": {"count": 5, "shortest_Å": 2.73, "mean_Å": 3.05}, "N": {"count": 2, "shortest_Å": 2.14, "mean_Å": 2.15}, "Si": {"count": 1, "shortest_Å": 2.34, "mean_Å": 2.34}}, "charge_e": 0.12, "volume_Å³": 17.6, "moment_μB": 0.0, "atoms_near": "N -2.00 -0.31 0.72; N -0.88 1.67 -1.04; Si 1.48 -0.92 -1.55; Hf -2.26 -0.71 -1.35; Hf 0.23 1.13 -2.65; Hf -2.50 1.76 0.41; Hf 2.63 -1.50 0.75; N 1.70 2.64 -0.39; N 3.02 0.45 1.17; Hf -1.72 -0.24 2.96; N -1.40 -2.68 -1.81; Hf 3.10 1.25 -1.28"}, "at_the_top": {"neighbours": {"Hf": {"count": 3, "shortest_Å": 2.72, "mean_Å": 2.88}, "N": {"count": 1, "shortest_Å": 2.05, "mean_Å": 2.05}, "Si": {"count": 1, "shortest_Å": 2.4, "mean_Å": 2.4}}, "charge_e": 0.2, "volume_Å³": 16.0, "moment_μB": 0.0, "atoms_near": "N 2.04 -0.04 -0.21; Si -1.37 1.86 0.64; Hf 1.69 2.13 0.11; N -0.69 -1.13 2.39; Hf 1.91 -2.08 -0.71; Si 0.42 -1.26 -2.67; Hf -2.50 -0.77 1.50; N -2.89 -0.78 -0.67; N 0.79 2.22 -1.97; N -1.91 1.13 -2.59; N 1.47 -2.87 1.24"}, "moving_most_across_the_top": "the guest", "at_the_end": {"neighbours": {"Hf": {"count": 4, "shortest_Å": 2.68, "mean_Å": 3.04}, "N": {"count": 2, "shortest_Å": 1.99, "mean_Å": 2.16}, "Si": {"count": 2, "shortest_Å": 2.33, "mean_Å": 2.39}}, "charge_e": 0.12, "volume_Å³": 15.8, "moment_μB": 0.0}, "jump_Å": 3.0, "neighbours_left_behind": 7, "other_atoms_that_moved_over_1_Å": [], "band": [[0.0, 0.0], [0.1, 0.02], [0.3, 0.12], [0.8, 0.24], [1.2, 0.32], [1.7, 0.41], [2.3, 0.1], [3.0, -0.44], [3.1, -0.53], [3.0, -0.46], [3.0, -0.48]], "band's_warnings": ["neb_end_point"], "other_bands'_tops_eV": ["0.50"], "moved_with_spin": false, "rise_in_the_cell's_pressure_from_start_to_top_GPa": -0.07, "estimated_change_at_a_relaxed_volume_eV": {"barrier": 0.0}}, "notes_on_the_results": {"doubts": ["At the end, the guest lies over 1 Å from its place in the hop of the host's own atom."]}}, {"hop": 3, "cell": 2, "between_sites_of": "Hf", "no_barrier": "The guest hardly rests at its start, as its path rises by under 0.05 eV, on the band or in the single points.", "left_the_site": "With no vacancy beside it, the guest slid 1.2 Å off the site.", "no_binding": "The guest's places with and without the vacancy are 2.4 Å apart, so the difference between two sites would count as binding.", "doubts": ["At the start, the guest lies over 1 Å from its place in the hop of the host's own atom."], "substitution_energy_eV": {"r²SCAN": 2.92, "PBEsol": 3.01, "RPBE": 2.5}, "barrier_of_the_host's_own_atom_eV": {"r²SCAN": 2.84, "PBEsol": 2.73, "RPBE": 2.54}, "in_r²SCAN": {"with_no_vacancy": {"distance_from_the_site_Å": 1.2, "neighbours": {"Hf": {"count": 5, "shortest_Å": 2.72, "mean_Å": 3.12}, "N": {"count": 2, "shortest_Å": 1.9, "mean_Å": 2.02}, "Si": {"count": 3, "shortest_Å": 2.34, "mean_Å": 2.49}}, "charge_e": 0.26, "volume_Å³": 13.1, "moment_μB": 0.0, "cell's_moment_μB": 0.5}, "at_the_start": {"neighbours": {"Hf": {"count": 3, "shortest_Å": 2.82, "mean_Å": 3.04}, "N": {"count": 2, "shortest_Å": 1.83, "mean_Å": 1.87}, "Si": {"count": 1, "shortest_Å": 2.43, "mean_Å": 2.43}}, "charge_e": 0.51, "volume_Å³": 17.0, "moment_μB": 0.0, "atoms_near": "N -1.50 -0.75 0.74; N 0.96 0.76 -1.48; Si 1.47 0.25 1.92; Hf 2.03 1.93 -0.33; Hf -1.57 -0.35 2.66; Hf 1.83 -0.71 -2.52; N 0.66 3.29 0.31; Hf -2.36 -2.58 0.64; N 2.90 -1.76 -1.08; N 1.11 -3.24 1.07"}}}, {"hop": 4, "cell": 3, "between_sites_of": "Hf", "barrier_eV": {"r²SCAN": 0.08, "PBEsol": 0.08, "RPBE": 0.08}, "end_over_start_eV": {"r²SCAN": -0.84, "PBEsol": -0.65, "RPBE": -0.76}, "substitution_energy_eV": {"r²SCAN": 3.73, "PBEsol": 3.78, "RPBE": 3.34}, "binding_to_the_vacancy_eV": {"r²SCAN": -1.14, "PBEsol": -1.24, "RPBE": -0.93}, "activation_over_the_host's_own_atom_eV": {"r²SCAN": -0.62, "PBEsol": -0.5, "RPBE": -0.53}, "barrier_of_the_host's_own_atom_eV": {"r²SCAN": 1.84, "PBEsol": 1.82, "RPBE": 1.55}, "vacancy's_formation_energy_with_no_guest_eV": {"r²SCAN": 2.15, "PBEsol": 2.54, "RPBE": 1.77}, "log10_of_the_hop's_rate_per_s": {"100 °C": {"r²SCAN": 11.8, "PBEsol": 11.8, "RPBE": 11.8, "spread": 0.0}, "400 °C": {"r²SCAN": 12.5, "PBEsol": 12.6, "RPBE": 12.5, "spread": 0.1}}, "host_settled_by_eV": {"r²SCAN": 0.12}, "in_r²SCAN": {"with_no_vacancy": {"distance_from_the_site_Å": 0.6, "neighbours": {"Hf": {"count": 9, "shortest_Å": 2.68, "mean_Å": 3.15}, "N": {"count": 4, "shortest_Å": 2.06, "mean_Å": 2.13}}, "charge_e": 0.56, "volume_Å³": 12.0, "moment_μB": 0.0, "cell's_moment_μB": 0.4}, "at_the_start": {"neighbours": {"Hf": {"count": 7, "shortest_Å": 2.73, "mean_Å": 3.12}, "N": {"count": 3, "shortest_Å": 1.99, "mean_Å": 2.03}}, "charge_e": 0.6, "volume_Å³": 12.9, "moment_μB": 0.0, "atoms_near": "N 1.27 -1.50 -0.28; N -1.81 0.88 0.09; N 0.78 1.17 -1.55; N -1.38 -2.29 0.15; Hf -1.32 1.21 -2.07; Hf 2.41 -0.20 -1.56; Hf -2.80 -0.92 -0.26; N -0.06 -1.23 2.79; N 2.55 0.09 1.88; Hf -1.34 2.44 1.54; N 0.54 2.21 2.26; Hf 0.21 -2.98 -1.16; Hf 2.67 -1.80 1.18; Hf 1.13 0.48 3.24"}, "at_the_top": {"neighbours": {"Hf": {"count": 6, "shortest_Å": 2.87, "mean_Å": 3.1}, "N": {"count": 3, "shortest_Å": 2.01, "mean_Å": 2.13}}, "charge_e": 0.64, "volume_Å³": 12.9, "moment_μB": 0.0, "atoms_near": "N 0.48 0.70 -1.83; N -2.10 0.37 -0.18; N 0.93 -1.95 -0.59; N 0.19 1.66 1.94; N 2.21 -0.41 1.59; Hf -1.71 1.94 1.25; Hf -1.61 0.71 -2.29; Hf 2.11 -0.70 -1.87; N -0.40 -1.74 2.50; Hf 0.80 -0.05 2.98; N -1.69 -2.77 -0.16; Hf 2.31 -2.29 0.85; Hf -3.12 -1.41 -0.53"}, "moving_most_across_the_top": "the guest", "at_the_end": {"neighbours": {"Hf": {"count": 6, "shortest_Å": 3.05, "mean_Å": 3.31}, "N": {"count": 2, "shortest_Å": 1.96, "mean_Å": 1.96}, "Si": {"count": 1, "shortest_Å": 2.4, "mean_Å": 2.4}}, "charge_e": 0.43, "volume_Å³": 15.5, "moment_μB": 0.0, "cell's_moment_μB": 0.8}, "jump_Å": 3.79, "neighbours_left_behind": 9, "other_atoms_that_moved_over_1_Å": [], "band": [[0.0, 0.0], [0.7, 0.08], [1.4, -0.33], [2.4, -0.75], [2.7, -0.7], [2.9, -0.6], [3.5, -0.5], [3.8, -0.78]], "moved_with_spin": false, "rise_in_the_cell's_pressure_from_start_to_top_GPa": -0.11, "estimated_change_at_a_relaxed_volume_eV": {"barrier": 0.0}}, "notes_on_the_results": {"doubts": ["At the end, a host atom lies over 1 Å from its place in the hop of the host's own atom."]}}], "run_times": ["r²SCAN relaxations and elastic bands in our DFT code, for a hop into a vacancy, 7 runs (111 atoms): 30 to 62 s each on one H200.", "searches for lower electronic states, and single points in r²SCAN, PBEsol and RPBE, in our DFT code, 13 runs (111 to 112 atoms): 41 to 156 s each on one H200.", "a search for paths on the learned potential PET-MAD-S 1.6, 4 runs (111 atoms): 465 to 646 s each on 4 vCPUs (Intel Xeon).", "r²SCAN relaxations in our DFT code, of a guest on the host's site, 4 runs (112 atoms): 276 to 365 s each on 8 vCPUs (AMD EPYC).", "r²SCAN relaxations and elastic bands in our DFT code, for a hop into a vacancy (111 atoms): 57 s on one H100.", "r²SCAN relaxation of an element's crystal in our DFT code, 2 runs (1 to 2 atoms): 9 to 15 s each on 8 vCPUs (AMD EPYC).", "PBEsol relaxation of an element's crystal in our DFT code, 2 runs (1 to 2 atoms): 7 to 10 s each on 8 vCPUs (AMD EPYC).", "RPBE relaxation of an element's crystal in our DFT code, 2 runs (1 to 2 atoms): 8 to 11 s each on 8 vCPUs (AMD EPYC).", "searches for lower electronic states, and single points in r²SCAN, PBEsol and RPBE, in our DFT code, 3 runs (112 atoms): 42 to 48 s each on one H100."]}